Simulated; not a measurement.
{"film": "ZrSi2", "face": "ZrSi₂(021)", "precursor": "ZrI4", "co_reactants": ["Si2H6"], "about": "A calculated cycle of thermal atomic layer deposition (ALD), in growth on one face of the film itself, so it says nothing of nucleation on another material. Its values are calculated, and use a measurement only where they say so. The precursor and the process may never have been tried, and volatility wasn't calculated. * marks an adsorbed species, (g) a gas and (s) a solid. Formulas show which atoms are joined, and no multiple bonds.", "caveat": "In rev-vdW-DF2's tests of this slab with Cl, CO and an adatom, a finer k-mesh than the energies' moved an energy of adsorption by up to 0.02 eV (1.3%), a wider cell (where the site was the same) by 0.03 eV (2.3%), and more held layers by 0.10 eV (7.1%), where the percentages are of those energies' mean size. By rev-vdW-DF2's static energies this ending would take up more Si even at the film's Si-poor limit, so a lone fragment here binds to a face that would probably be partly covered.", "series": ["Thermal ALD on ZrSi₂(021) with Si2H6, in which the metal's precursor changes", "Thermal ALD on ZrSi₂(021) from ZrI4, in which the co-reactant changes", "Thermal ALD from ZrI4 and Si2H6, in which the film or its face changes"], "conditions": "ZrI4 at 10 Pa for 2 s, then Si2H6 at 100 Pa for 10 s, each followed by 5 s in vacuum.", "method": {"slab": "The slab was cut from the crystal at rev-vdW-DF2's lattice (a = 3.698, b = 14.789, c = 3.674 Å), and is 8.9 Å thick, with its lowest 56% of atoms held and Si outermost. In rev-vdW-DF2 it had the lowest surface energy, by only 2.8%, of 36 endings of 9 low-index faces that aren't polar, each in its smallest cell, at chemical potentials midway between those of the film's equilibria with its two neighbouring solids.", "dft": "Plane-wave PAW DFT in our DFT code. Each adsorbed fragment and each step was calculated alone on a slab about 11 to 14 Å wide. Learned potentials proposed poses and paths, and rev-vdW-DF2 gave the structures and the adsorbates' harmonic vibrations. r²SCAN+rVV10, optB88-vdW and RPBE are single points on those. optB88-vdW is close kin to rev-vdW-DF2, so their agreement shows little. RPBE has no dispersion, and can leave a molecule unbound on those structures, which acts as a false barrier to its landing, so its kinetics means little for bulky precursors.", "network": "The steps were listed by rule: the loss of each ligand, the scissions of small fragments, chosen transfers of H and of ligands, and the ways to volatile products. A step outside that list may be faster. A metal complex or silane that any of our cycles doses is taken only in the pose in which it lands, even where a step makes it on the face. Some have a form that is lower by 0.2 to about 2 eV, so such a step can be far too slow.", "rates": "Harmonic transition-state theory, on the adsorbates' own modes less a saddle's lowest, with those under 50 cm⁻¹ raised to that, and ideal gases with their full entropy. There's no tunnelling, and equivalent paths count once. Diffusion and a molecule's landing in its adsorbed state are assumed to have no barrier. An atom joins or leaves a solid, with no barrier, as a bare adatom. On a flat face a lone one usually lies well above the solid, so the last ligand may leave more easily at a real step or island. A metal atom can also do so with one of the face's O, as at a kink, and in a further run with one halogen. Either can give etching, which may or may not be real. Where DFT's layers of a compound film's own elements, or of Al or Zn, gather into islands, atoms also pass straight between those and the solids, which can speed etching as well as growth, though a step's values are a lone adatom's. Other atoms first have to leave theirs.", "simulation": "Our own mean-field rate equations, with 15 sites a nm² and nothing fitted to measurements, ran from the clean face for up to 100 cycles. Residues can go on building up for thousands, so even a growth that isn't marked as still changing may later fall, or stop. By-products never return, one with a metal, Si or B but no C or H leaves no faster than its vapour pressure in that functional allows (where it isn't also a reactant, and the calculated solids and 100 Pa of O2 can make it up; RPBE's is often many powers of ten above the others', and can give false etching), and the face keeps its structure. In a cycle, residues stay on top and block the face, and a solid that their chemical potentials favour is only noted. The precursor was also run by itself, on the steps that all its cycles on this face share, and once more with its metal's carbides, nitrides, oxides and phosphides free to grow and one atomic layer of the film within reach. Any carbon of its own can also become graphite, with no barrier, in a third such run, and in no other. In those three its own O, and its N except on a nitride, are crowded as its other fragments are. No other solid has a surface of its own, so the model can miss the growth of an oxide that ends a real window. The cycles ended sooner only where they repeated exactly, or were very slow to integrate. Any others are marked as still changing if their deposit varied by over 5% plus 0.005 atoms a nm² in the last 30, unless they swing. A swing's mean can depend on the time steps. The metal and each calculated compound of the film's two elements can grow, with no barrier to nucleation or to mixing, though a bare metal atom reaches a compound only through its pure solid, and one atomic layer of the earlier film can react in each cycle, or in the whole of a reactant's run by itself. Many windows rest on that depth. Si or B that nothing takes up stays adsorbed, so its dose limits itself by assumption. Bare foreign adatoms that are under 1e-20 a site name no solid, unless the face also holds islands of them, or bare carbon chains.", "crowding": "A fragment's binding weakens as in DFT's layers of it, or of one with the same two or more atoms other than H, and steeply beyond the densest, which a small cell can make too sharp for a large ligand. Any other, and NH3, is raised by the layer's spreading pressure times its van der Waals footprint, and if it's volatile by at most its binding. Any attraction in DFT's layers is left out, unless single atoms gather into islands. A gas with a calculated vapour pressure counts as volatile above 1e-4 Pa, a sharp switch that can itself start or stop the growth. Only this cycle's own layers lend their curves, so another cycle on this face may crowd the same fragment differently. A molecule that may lie on top of the layer takes almost no room, so one that evaporates slowly can pile up past a layer. A metal complex's saddle is raised as its reactants are, and any other by the mean of its two sides. There are no hydrogen bonds between unlike species, so NH3 and H2O are hindered too much. In 5678 of our rev-vdW-DF2 calculations of a fragment or a saddle in a layer of another, made after this rule was chosen, the mean rise was 0.52 eV, and 0.80 eV by this rule, whose mean error was 0.50 eV (77% of the rises' mean size). 40% of those layers were of O, CO, Cl or F, and 75% on pure metals. A full layer can jam, since a step's products need their whole size in it, which can give a false lack of growth. Growth can be very sensitive to those sizes: making one residue 7% smaller cut one cycle's a hundredfold, and giving fragments that differ only in H their own sizes, in place of one, moved some onsets by over 200 K, in several functionals alike. The model also assumes that H crowds only H, that bare metal atoms crowd only each other, that a co-reactant's own O, N, halogen, Si, B, Al or Zn species crowd only each other (but for O beside a halide or oxide precursor), and that all the rest crowd each other. In DFT's layers those groups do crowd each other. The assumption stands in for a real layer's defects and for reactions on top of it, so the groups' amounts can add up to more than a real face holds. One further run has a single group."}, "checks_against_measurements": ["This model missed our pass mark against published processes (70% of each outcome right, and temperatures within 50 K, better than guessing their median and 75% in order). So did an earlier version, whose cases guided its changes. It ran at its own doses, on flat faces, and is fitted to no case, but wasn't built blind to any. Growth counted, self-limited or not, at any temperature that the paper tried, unless one foreign solid stayed favoured. The figures are rev-vdW-DF2's. Its new cases are too few for a pass. Of 6 processes that grew the metal, it grew it in 3, but all of those are just old cases with one more dose. In 6 that grew an oxide or a nitride, it grew no metal, but nothing else either. For 7 precursors, its temperatures of decomposition were a mean 219 K from the published ones (42% of the absolute temperature; +162 K with its sign), or 120 K (23%; +40 K) if their carbon can become graphite, against 85 K for guessing their median. Many of the published ones are only upper bounds, and one is disputed. On the old cases, which are no test of the changes, it grew the metal in 19 of the 24 that did (RPBE in 4, and rev-vdW-DF2 in 2 if every adsorbate crowds every other), and wrongly in 3 of the 11 that didn't. It was off by 78 K (16%; +58 K) in 18 lowest reported temperatures of growth, against 47 K for guessing, and by 267 K (50%; +255 K) in 8 of decomposition, or 126 K (24%; +37 K) with graphite, against 86 K. Temperatures outside 50 to 650 °C count as those ends, and without graphite 9 of the 15 precursors didn't decompose below 650 °C. Most of the processes that grew the metal burn the ligands of Ru, Rh or Ir, and none confirms the model's growth from a chloride, or of a silicide or an aluminide.", "The model also missed our pass mark on published processes for Co, Cu, Ni, Pt, W and four nitrides, with no silicide or aluminide among them. They were listed beforehand, but the model was then changed after runs on closely related cycles, and a few weren't calculated. In rev-vdW-DF2 it grew the metal in 13 of 15 that did (7 if every adsorbate crowds every other, and 4 in RPBE), though two of those were only a Cu precursor's own decomposition. The count stayed at 13 until more of nitrogen's steps were added, which made it 14, but that came after these results had been seen, so the gain is no test. It grew the metal in just 2 of 12 more that had been set aside as poorer tests. It grew a conducting nitride in 2 of 10 that did, and only from 450 °C. Of 28 that gave an oxide, another nitride or nothing, it wrongly grew the conductor in 11 (4 with that crowding), and nothing in 14. With O₂ or O₃ as the only co-reactant, all 12 processes of Co, Cu, Ni and W really gave oxides, but it gave the metal in 7. It was off by a mean 122 K (23% of the absolute temperature; +89 K with its sign) in 11 lowest reported temperatures of growth, most of all on the nitrides, against 79 K for guessing their median. In 11 temperatures of decomposition, many only bounds and none on Cu or Ni, it was off by 264 K (51%; +264 K), or 135 K (26%; +84 K) with graphite, against 66 K. Those figures count as 650 °C the 2 that didn't grow below that, and the 7 that didn't decompose (1 with graphite).", "Against the tabulated enthalpies of 26 whole reactions of 12 precursors (halides, carbonyls and RuO₄), for each molecule of precursor, the mean absolute error was 1.57 eV (47% of the mean size) in rev-vdW-DF2, 1.59 (47%) in r²SCAN+rVV10, 1.94 (57%) in optB88-vdW and 1.76 (52%) in RPBE. Every one was too far uphill in every method, so the methods' spread doesn't show this error. VASP repeated three of them in all but RPBE, and was a further 0.05 to 0.36 eV uphill (2% to 13% of the error). In rev-vdW-DF2, 93 differences between them of over 0.3 eV (5.1 on average) were 15% off, and 95% had the right sign. So rev-vdW-DF2 missed our pass mark (0.5 eV and 15%). For 3 that burn two precursors' ligands, the mean absolute error was 5.53 eV (8.9% of the mean size) in rev-vdW-DF2, 4.46 (7.1%) in r²SCAN+rVV10, 5.67 (9.1%) in optB88-vdW and 4.88 (7.8%) in RPBE. So rev-vdW-DF2 missed our pass mark (the same).", "Against 15 barriers of small molecules on Ru, Rh, Ir and NiAl, derived from measurements (three are those of functionals that match molecular beams, one of them RPBE), the mean absolute error was 0.41 eV (46% of the mean size) in rev-vdW-DF2, 0.50 (55%) in r²SCAN+rVV10, 0.35 (39%) in optB88-vdW and 0.16 (18%) in RPBE. On average rev-vdW-DF2 put the 7 from the gas 0.56 eV (77%) too low, the 5 splittings on the surface 0.29 eV (31%) too low and the 3 recombinations 0.28 eV (22%) too high. In rev-vdW-DF2, 29 differences between them of over 0.2 eV (0.87 on average) were 58% off, and 86% had the right sign. So rev-vdW-DF2 missed our pass mark (0.2 eV and 25%, with differences under 50% off and 85% right in sign). RPBE met it. Trends between faces are barely tested. No measured case had a halogen, a precursor or a large ligand, or was on Mo or a silicide.", "Against 9 binding energies of H, O and small molecules on Ru, Rh and Ir, derived from measurements, the mean absolute error was 0.33 eV (29% of the mean size) in rev-vdW-DF2, 0.49 (43%) in r²SCAN+rVV10, 0.33 (29%) in optB88-vdW and 0.29 (25%) in RPBE. In rev-vdW-DF2, all of them were too strong. RPBE's error is mostly that of NH₃ and two alkanes, which it binds too weakly or not at all. In rev-vdW-DF2, 7 differences between them of over 0.2 eV (0.61 on average) were 25% off, and 100% had the right sign. So rev-vdW-DF2 missed our pass mark (0.2 eV and 25%, with differences under 50% off and 85% right in sign). Trends between faces are barely tested. No measured case had a halogen, a precursor or a large ligand, or was on Mo or a compound."], "this_network": {"fragments": 27, "steps": {"with a saddle": 27, "with no saddle on their lowest proposed path": 3, "with an estimated top": 5, "dropped, since a fragment of theirs falls apart by itself": 1, "left out for want of a value": 1}, "layers": 6, "left_out": ["ZrI4* + SiH3* → ZrI3* + SiH3I*"]}, "how_steps_are_given": "Each functional's list is the reaction energy and the barrier (electronic, in eV), and log10 of the rate constant per second at 200, 300 and 400 °C. All are for the bare face, and count from reactants that lie apart, so crowding changes them. A rate is the constant times each reactant's coverage, and a landing's is for one site at its dose's pressure. The bonds and the prefactor are rev-vdW-DF2's, and the prefactor goes with the electronic barrier at 300 °C. The lists of fastest steps rank only scissions, chosen transfers and desorption, and not additions or most other reverse steps, which may be faster.", "cycle": {"simulation": "rev-vdW-DF2's at 350 °C", "outcome": "self-limited growth", "its last cycle's balance for each Zr atom, to two figures, without traces but with side reactions, which an endless supply of gas can make huge": "ZrI4(g) + 2 Si2H6(g) → ZrSi2(s) + 2 SiI2(g) + 6 H2(g)", "route": "One closed route along that cycle's net flows, for one unit of ZrSi2. Others run beside it, so its net reaction needn't be the balance.", "net": {"reaction": "ZrI4(g) + 2 Si2H6(g) → ZrSi2(s) + 2 SiI2(g) + 6 H2(g)", "electronic energy, and free energy at 200, 300 and 400 °C with each gas at 1 bar, in eV": {"rev-vdW-DF2": [2.24, -0.73, -1.28, -1.84], "r²SCAN+rVV10": [3.16, 0.19, -0.36, -0.92], "optB88-vdW": [2.7, -0.27, -0.82, -1.38], "RPBE": [2.87, -0.1, -0.65, -1.21]}, "agreement": "The functionals agree on the sign at 300 °C, where they differ by up to 0.92 eV, or 118% of its mean size."}, "doses": [{"dose": "ZrI4", "sum": "ZrI4(g) + 4 Si* → ZrSi2(s) + 2 SiI2(g)", "steps": [{"step": "ZrI4(g) → ZrI4*", "rev-vdW-DF2": [-2.29, 0.0, 3.5, 3.5, 3.4], "r²SCAN+rVV10": [-2.35, 0.0, 3.5, 3.5, 3.4], "optB88-vdW": [-2.26, 0.0, 3.5, 3.5, 3.4], "RPBE": [-0.61, 0.0, 3.5, 3.5, 3.2]}, {"step": "ZrI4* → ZrI3* + I*", "rev-vdW-DF2": [-0.94, 0.1, 11.3, 11.4, 11.6], "r²SCAN+rVV10": [-0.93, 0.06, 11.7, 11.8, 11.9], "optB88-vdW": [-0.8, 0.1, 11.3, 11.5, 11.6], "RPBE": [-0.63, 0.35, 8.6, 9.2, 9.7], "bonds_at_the_saddle": "Zr–I 3.40 Å", "log10_prefactor": 12.3}, {"step": "ZrI3* → ZrI2* + I*", "rev-vdW-DF2": [-0.17, 0.43, 7.9, 8.7, 9.2], "r²SCAN+rVV10": [-0.26, 0.5, 7.1, 8.0, 8.7], "optB88-vdW": [-0.13, 0.46, 7.6, 8.4, 9.0], "RPBE": [-0.24, 0.46, 7.6, 8.4, 9.0], "bonds_at_the_saddle": "Zr–I 3.53 Å", "log10_prefactor": 12.4}, {"step": "ZrI2* → ZrI* + I*", "rev-vdW-DF2": [0.07, 0.6, 6.0, 7.1, 7.9], "r²SCAN+rVV10": [-0.02, 0.66, 5.4, 6.6, 7.5], "optB88-vdW": [0.06, 0.58, 6.2, 7.3, 8.0], "RPBE": [-0.11, 0.52, 6.9, 7.9, 8.5], "bonds_at_the_saddle": "Zr–I 3.19 Å", "log10_prefactor": 12.4}, {"step": "ZrI* → Zr* + I*", "rev-vdW-DF2": [0.43, 1.06, 1.1, 3.0, 4.4], "r²SCAN+rVV10": [0.44, 1.22, -0.7, 1.6, 3.2], "optB88-vdW": [0.52, 1.14, 0.2, 2.3, 3.8], "RPBE": [0.68, 1.35, -2.1, 0.5, 2.2], "bonds_at_the_saddle": "Zr–I 4.31 Å", "log10_prefactor": 12.4}, {"step": "Si* + I* → SiI*", "times": "2", "rev-vdW-DF2": [0.54, 0.89, 2.8, 4.4, 5.6], "r²SCAN+rVV10": [0.59, 1.08, 0.8, 2.8, 4.2], "optB88-vdW": [0.57, 0.95, 2.1, 3.9, 5.1], "RPBE": [0.27, 0.9, 2.7, 4.3, 5.5], "bonds_at_the_saddle": "Si–I 3.42 Å", "log10_prefactor": 12.3}, {"step": "SiI* + I* → SiI2*", "times": "2", "rev-vdW-DF2": [1.06, 1.06, 1.9, 3.7, 5.1], "r²SCAN+rVV10": [1.22, 1.3, -1.2, 1.2, 2.9], "optB88-vdW": [1.0, 1.01, 1.9, 3.7, 5.0], "RPBE": [1.11, 1.26, -0.8, 1.5, 3.2], "bonds_at_the_saddle": "Si–I 3.36 Å", "log10_prefactor": 13.1}, {"step": "SiI2* → SiI2(g)", "times": "2", "rev-vdW-DF2": [2.54, 2.54, -8.9, -4.4, -1.2], "r²SCAN+rVV10": [2.81, 2.81, -11.8, -6.8, -3.3], "optB88-vdW": [2.45, 2.45, -7.9, -3.6, -0.6], "RPBE": [1.59, 1.59, 1.2, 3.9, 5.8], "log10_prefactor": 17.9}, {"step": "Zr* → Zr(s)", "reaction_energy_eV": {"rev-vdW-DF2": 0.42, "r²SCAN+rVV10": 0.54, "optB88-vdW": 0.37, "RPBE": 0.44}}, {"step": "1/2 Zr(s) + Si* → 1/2 ZrSi2(s)", "times": "2", "reaction_energy_eV": {"rev-vdW-DF2": -0.78, "r²SCAN+rVV10": -0.8, "optB88-vdW": -0.73, "RPBE": -0.72}}]}, {"dose": "Si2H6", "sum": "2 Si2H6(g) → 6 H2(g) + 4 Si*", "steps": [{"step": "Si2H6(g) → Si2H6*", "times": "2", "rev-vdW-DF2": [-0.55, 0.0, 5.0, 5.0, 4.9], "r²SCAN+rVV10": [-0.53, 0.0, 5.0, 5.0, 4.9], "optB88-vdW": [-0.52, 0.0, 5.0, 5.0, 4.9], "RPBE": [0.39, 0.39, -2.9, -2.0, -1.3]}, {"step": "Si2H6* → SiH3SiH2* + H*", "times": "2", "rev-vdW-DF2": [-1.4, 0.08, 12.1, 12.2, 12.2], "r²SCAN+rVV10": [-1.55, 0.1, 12.0, 12.0, 12.1], "optB88-vdW": [-1.3, 0.16, 11.3, 11.5, 11.6], "RPBE": [-1.33, 0.08, 12.1, 12.2, 12.2], "bonds_at_the_saddle": "Si–H 1.78 Å", "log10_prefactor": 12.9}, {"step": "SiH3SiH2* → SiH2* + SiH3*", "times": "2", "rev-vdW-DF2": [-0.72, 0.48, 7.9, 8.7, 9.3], "r²SCAN+rVV10": [-0.89, 0.5, 7.7, 8.6, 9.2], "optB88-vdW": [-0.66, 0.54, 7.3, 8.3, 9.0], "RPBE": [-0.7, 0.51, 7.6, 8.5, 9.2], "bonds_at_the_saddle": "Si–Si 2.69 Å", "log10_prefactor": 13.0}, {"step": "SiH3* → SiH2* + H*", "times": "2", "rev-vdW-DF2": [-0.27, 0.48, 8.3, 9.1, 9.6], "r²SCAN+rVV10": [-0.37, 0.5, 8.2, 9.0, 9.5], "optB88-vdW": [-0.17, 0.59, 7.2, 8.2, 8.8], "RPBE": [-0.21, 0.56, 7.5, 8.4, 9.1], "bonds_at_the_saddle": "Si–H 2.18 Å", "log10_prefactor": 13.3}, {"step": "SiH2* → SiH* + H*", "times": "4", "rev-vdW-DF2": [-0.47, 0.27, 10.9, 11.3, 11.6], "r²SCAN+rVV10": [-0.57, 0.28, 10.8, 11.3, 11.6], "optB88-vdW": [-0.46, 0.3, 10.6, 11.1, 11.4], "RPBE": [-0.48, 0.26, 11.0, 11.4, 11.7], "bonds_at_the_saddle": "Si–H 2.05 Å", "log10_prefactor": 13.7}, {"step": "SiH* → Si* + H*", "times": "4", "rev-vdW-DF2": [-0.23, 0.49, 8.5, 9.3, 9.8], "r²SCAN+rVV10": [-0.21, 0.64, 6.9, 7.9, 8.7], "optB88-vdW": [-0.22, 0.51, 8.2, 9.1, 9.7], "RPBE": [-0.18, 0.52, 8.1, 8.9, 9.6], "bonds_at_the_saddle": "Si–H 2.09 Å", "log10_prefactor": 13.6}, {"step": "2 H* → H2*", "times": "6", "rev-vdW-DF2": [0.97, 1.3, 0.1, 2.5, 4.1], "r²SCAN+rVV10": [1.15, 1.46, -1.6, 1.0, 2.9], "optB88-vdW": [0.96, 1.33, -0.2, 2.1, 3.8], "RPBE": [0.93, 1.29, 0.2, 2.5, 4.1], "bonds_at_the_saddle": "H–H 1.20 Å", "log10_prefactor": 13.8}, {"step": "H2* → H2(g)", "times": "6", "rev-vdW-DF2": [0.14, 0.14, 13.0, 13.1, 13.1], "r²SCAN+rVV10": [0.17, 0.17, 13.0, 13.1, 13.1], "optB88-vdW": [0.11, 0.11, 13.0, 13.1, 13.1], "RPBE": [-0.06, 0.0, 13.0, 13.1, 13.1], "log10_prefactor": 14.3}]}]}, "competing_reactions": {"fastest_steps_of_each_reactant_and_ligand": {"ZrI4*": [{"step": "ZrI4* → ZrI3* + I*", "values": "as above"}, {"step": "ZrI4* + Si* → ZrI3* + SiI*", "rev-vdW-DF2": [-0.4, 0.36, 8.3, 9.0, 9.4], "r²SCAN+rVV10": [-0.34, 0.51, 6.8, 7.7, 8.4], "optB88-vdW": [-0.24, 0.34, 8.6, 9.2, 9.6], "RPBE": [-0.36, 0.71, 4.6, 5.9, 6.9], "bonds_at_the_saddle": "Zr–I 2.96 Å, I–Si 3.79 Å", "log10_prefactor": 12.2}, {"step": "ZrI4* → ZrI4(g)", "rev-vdW-DF2": [2.29, 2.29, -6.0, -2.0, 0.9], "r²SCAN+rVV10": [2.35, 2.35, -6.6, -2.5, 0.4], "optB88-vdW": [2.26, 2.26, -5.7, -1.7, 1.1], "RPBE": [0.61, 0.61, 11.8, 12.8, 13.1], "log10_prefactor": 18.2}], "Si2H6*": [{"step": "Si2H6* → SiH3SiH2* + H*", "values": "as above"}, {"step": "Si2H6* → Si2H6(g)", "rev-vdW-DF2": [0.55, 0.55, 10.9, 11.8, 12.4], "r²SCAN+rVV10": [0.53, 0.53, 11.0, 11.9, 12.5], "optB88-vdW": [0.52, 0.52, 11.2, 12.0, 12.5], "RPBE": [-0.39, 0.0, 13.0, 13.1, 13.1], "log10_prefactor": 16.6}, {"step": "Si2H6* → 2 SiH3*", "note": "Its top is the highest of several saddles.", "rev-vdW-DF2": [-1.85, 0.13, 11.3, 11.5, 11.7], "r²SCAN+rVV10": [-2.07, 0.12, 11.4, 11.6, 11.7], "optB88-vdW": [-1.8, 0.1, 11.5, 11.7, 11.9], "RPBE": [-1.82, 0.01, 12.5, 12.5, 12.5], "bonds_at_the_saddle": "Si–Si 2.37 Å", "log10_prefactor": 12.6}]}, "the_precursor_alone": {"about": "One dose and purge of the precursor on the clean face at 400 °C, in rev-vdW-DF2's simulation.", "gases_given_off_less_taken_up_per_nm2": {"ZrI4(g)": -0.69}, "left_on_each_nm2": {"Si*": 4.3, "I*": 2.7}, "one_of_its_routes": "ZrSi2(s) + ZrI4(g) → 2 ZrSi(s) + 4 I*", "steps": [{"step": "ZrI4(g) → ZrI4*", "values": "as above"}, {"step": "ZrI4* → ZrI3* + I*", "values": "as above"}, {"step": "ZrI3* → ZrI2* + I*", "values": "as above"}, {"step": "ZrI2* → ZrI* + I*", "values": "as above"}, {"step": "ZrI* → Zr* + I*", "values": "as above"}, {"step": "Zr* → Zr(s)", "values": "as above"}, {"step": "ZrSi2(s) → ZrSi(s) + Si*", "times": "2", "reaction_energy_eV": {"rev-vdW-DF2": -0.1, "r²SCAN+rVV10": -0.19, "optB88-vdW": -0.13, "RPBE": -0.17}}, {"step": "1/2 Zr(s) + Si* → 1/2 ZrSi2(s)", "times": "2", "values": "as above"}]}, "by_thermodynamics": {"about": "Each reactant's most favourable overall reaction by itself or with the film, whatever its rate, among the calculated solids and this network's gases, by rev-vdW-DF2's free energy at 300 °C.", "ZrI4": "none", "Si2H6": {"reaction": "Si2H6(g) → 2 Si(s) + 3 H2(g)", "electronic energy, and free energy at 200, 300 and 400 °C with each gas at 1 bar, in eV": {"rev-vdW-DF2": [-0.58, -1.56, -1.74, -1.92], "r²SCAN+rVV10": [-0.48, -1.46, -1.64, -1.82], "optB88-vdW": [-0.52, -1.49, -1.67, -1.86], "RPBE": [-0.12, -1.1, -1.28, -1.46]}, "agreement": "The functionals agree on the sign at 300 °C, where they differ by up to 0.46 eV, or 29% of its mean size."}}, "decomposition_in_the_gas": {"method": "Single points in Gaussian bases in our DFT code, on PBE0-D3(BJ) structures, for the single steps that a search with the learned potential OrbMol-v2 found likeliest. Saddles have transition-state theory's rates, and bonds that break without one a ceiling, from rejoining at every collision. The rates are for 10 Pa of the vapour in 100 Pa of N2, and are forward ones alone, so less is lost where the products rejoin. Surfaces, chains and routes of several steps aren't counted, and can be far faster. Against 5 measured rates of silanes' and aluminium alkyls' eliminations at high pressure, the rates were off by a mean factor of 18.1 in ωB97M-V, 19.8 in PBE0-D3(BJ) and 86.0 in r²SCAN-D4. As free-energy barriers, in ωB97M-V, 8 differences between them of over 0.2 eV (0.68 on average) were 29% off, and 100% had the right sign. So ωB97M-V missed our pass mark (tenfold, with differences under 50% off and 85% right in sign). No transition metal's rate was checked, nor the slowing at low pressure. These rates aren't in the simulation.", "ZrI4": {"fastest_at_400_°C": "ZrI4 → ZrI3 + I", "log10 of a ceiling on the calculated channels' forward rate per second at 200, 300 and 400 °C": {"ωB97M-V": [-17.0, -11.7, -8.0], "PBE0-D3(BJ)": [-19.2, -13.4, -9.4], "r²SCAN-D4": [-19.3, -13.5, -9.5], "ωB97M(2)": [-19.6, -13.7, -9.7], "CCSD(T)": [-19.5, -13.6, -9.6]}}, "Si2H6": {"fastest_at_400_°C": "Si2H6 → SiH4 + SiH2", "doubts": ["Some of these results are doubtful; see the notes after them."], "log10 of the calculated channels' forward rate per second at 200, 300 and 400 °C": {"ωB97M-V": [-7.6, -3.8, -1.2], "PBE0-D3(BJ)": [-9.8, -5.4, -2.5], "r²SCAN-D4": [-9.9, -5.5, -2.6], "ωB97M(2)": [-8.0, -4.1, -1.5], "CCSD(T)": [-8.0, -4.1, -1.5]}, "notes_on_the_results": {"doubts": ["This molecule is one of the check's. At 327 °C and high pressure, ωB97M-V's rate for single molecules is 25 times too fast."]}}}}, "simulated_growth": {"about": "Simulated every 25 °C. Growth is the metal's atoms a nm² in the last cycle, and counts from 0.15. It's unlimited, as in chemical vapour deposition, if it's over 30 or if a dose of the precursor by itself still deposits over a quarter as much after 200 to 1,900 s of it, on the shared steps, which lack any traps or routes that this cycle's add. That deposit may then still be changing, by tenfold or more. What one reactant deposits otherwise is named at about that share, and etching is a net loss of the metal. Such rates assume an endless supply of gas. Self-limited growth needn't be saturated, since the cycle may clear the residues that stop a reactant by itself. A window is where growth is self-limited, the metal's share of the deposit is within 9 at.% of the film's, the precursor doesn't go on depositing with its residues, and no foreign solid is named. One is named only if it's favoured at the end of every dose (in unlimited growth, of the precursor's), among the elements and the incomplete set of compounds, nearly all binary, that were calculated. The face also has to hold over one atom a nm² of each of its foreign elements, even if only in whole ligands, so a solid may be favoured within a window too. Of several, the one that gains most for each of its atoms is named, though another may be more stable. All four functionals put every checked deposition from a halide, a carbonyl or RuO4 too far uphill, by about half of its enthalpy's mean size, so a lack of growth, or etching, may be false even where they agree.", "rev-vdW-DF2": {"°C": [100, 150, 200, 250, 300, 350, 400], "Zr in a cycle": [0, 0, 0, 0.05, 0.21, 0.44, 1.6], "Si in a cycle": [0, 0, 0, 0.1, 0.43, 0.88, 3.2], "Zr from the precursor alone": [0, 0, 0, 0, 0, 0, 0], "at_275_°C_where_the_cycles_give_no_growth": {"left_on_each_nm2": {"Si*": 16, "I*": 3.2}, "most_limiting_step": "SiI2* → SiI2(g), in the dose and purge of ZrI4. Its barrier on the bare face is 2.54 eV. Made ten times faster both ways, it raises the growth a few cycles later from 0.12 to 0.32, the most of 10 tried that pile up no residue. Over the last 20 of 200 more cycles the mean growth is 0.32 with that haste, and 0.12 without."}}, "r²SCAN+rVV10": {"outcomes": {"50 to 400 °C": "no growth of ZrSi2", "425 to 650 °C": "self-limited growth"}, "°C": [100, 150, 200, 250, 300, 350, 400], "Zr in a cycle": [0, 0, 0, 0, 0, 0.02, 0.085], "Si in a cycle": [0, 0, 0, 0, 0.0075, 0.041, 0.17], "Zr from the precursor alone": [0, 0, 0, 0.0066, 0.011, 0, 0], "at_400_°C_where_the_cycles_give_no_growth": {"left_on_each_nm2": {"Si*": 16, "I*": 3.3}, "most_limiting_step": "SiI2* → SiI2(g), in the dose and purge of ZrI4. Its barrier on the bare face is 2.81 eV. Made ten times faster both ways, it raises the growth a few cycles later from 0.085 to 0.25, the most of 9 tried that pile up no residue. Over the last 20 of 200 more cycles the mean growth is 0.25 with that haste, and 0.085 without."}}, "optB88-vdW": {"°C": [100, 150, 200, 250, 300, 350, 400], "Zr in a cycle": [0, 0, 0, 0.039, 0.18, 0.34, 1.0], "Si in a cycle": [0, 0, 0, 0.077, 0.36, 0.69, 2.0], "Zr from the precursor alone": [0, 0, 0, 0.026, 0, 0, 0], "at_275_°C_where_the_cycles_give_no_growth": {"left_on_each_nm2": {"Si*": 16, "I*": 2.9, "ZrI3*": 0.11}, "most_limiting_step": "SiI2* → SiI2(g), in the dose and purge of ZrI4. Its barrier on the bare face is 2.45 eV. Made ten times faster both ways, it raises the growth a few cycles later from 0.096 to 0.27, the most of 9 tried that pile up no residue. Over the last 20 of 200 more cycles the mean growth is 0.27 with that haste, and 0.096 without."}}, "RPBE": {"outcomes": {"50 to 475 °C": "no growth of ZrSi2", "500 to 650 °C": "self-limited growth, off the film's composition"}, "°C": [100, 150, 200, 250, 300, 350, 400], "Zr in a cycle": [0, 0, 0, 0, 0, 0.009, 0.032], "Si in a cycle": [0, 0, 0, 0, 0, 0.0093, 0.033], "Zr from the precursor alone": [0, 0, 0, 0, 0, 0, 0], "at_400_°C_where_the_cycles_give_no_growth": {"left_on_each_nm2": {"Si*": 6.5, "I*": 1.3}, "most_limiting_step": "Si2H6* → SiH3SiH2* + H*, in the dose and purge of Si2H6. Its barrier on the bare face is 0.08 eV. Made ten times faster both ways, it raises the growth a few cycles later from 0.032 to 0.1, the most of 12 tried that pile up no residue. Over the last 20 of 200 more cycles the mean growth is 0.11 with that haste, and 0.032 without."}}}, "one_simulated_cycle": {"about": "Cycle 4 of rev-vdW-DF2's simulation at 350 °C, on each nm². Only the largest amounts are given.", "doses": [{"dose": "ZrI4", "gases_given_off_less_taken_up": {"SiI2(g)": 0.76, "ZrI4(g)": -0.44}, "left_after_its_purge": {"Si*": 14, "I*": 3.2, "SiI*": 0.27}, "change_in_solids": {"ZrSi2(s)": 0.44}}, {"dose": "Si2H6", "gases_given_off_less_taken_up": {"H2(g)": 2.6, "Si2H6(g)": -0.88, "SiI2(g)": 0.12}, "left_after_its_purge": {"Si*": 16, "I*": 3.3}, "change_in_solids": {}}]}, "simulated_window_up_to_400_°C": {"rev-vdW-DF2": "300 to 400 °C", "r²SCAN+rVV10": "none", "optB88-vdW": "300 to 400 °C", "RPBE": "none", "agreement": "The functionals disagree on whether there is one.", "rev-vdW-DF2, if every adsorbate crowds every other": "375 to 400 °C", "rev-vdW-DF2, if the steps whose tops weren't found have no barrier": "300 to 400 °C", "rev-vdW-DF2, if a metal atom can join or leave the film with one halogen, as at a kink": "300 to 400 °C"}}